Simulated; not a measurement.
{"material": "amorphous SiO₂/largely crystalline HfO₂ with an oxide layer of 75% Pm and 25% W", "family": "dipole layers between amorphous silica and largely crystalline hafnia", "design": {"dopant": "W", "codopant": "Pm", "share": 75}, "added_cations_1e14_per_cm2": {"Pm": 5.44, "W": 1.81}, "method": "Learned potentials made this structure. NEP89 quenched the two films, and PET-MAD relaxed them, and then, with every mass set to 25 u, melted the middle of the stack at 5000 K, held it at 3200 K for 4.5 ps, cooled it to 1400 K in 9 ps and then to 100 K, and relaxed it. r²SCAN in our DFT code at 500 eV (PAW, Γ point, dipole correction) then relaxed it for up to 12 steps, towards 0.12 eV/Å. Atoms tagged 0 stayed where the potentials put them, and those tagged 2 moved as one body. The undoped stacks' and crystalline oxides' values were calculated beforehand in our DFT code, with the same PAW files. A threshold shift is the vacuum step of a blank, which is the same stack with a layer of HfO₂, less this stack's. The learned potential is poor for open 4f shells, so it melted La in place of Pm, and only the DFT relaxation tells the two apart. There Pm is trivalent, with its 4f electrons held in the core, so their levels are left out of the gap.", "check_against_measurements": "This method missed its check: for six elements, differences between mean shifts were 0.32 V off, where 0.25 was allowed and predicting no change gives 0.44. That supports a large change's direction, and not its size. The other quantities are unchecked. No measured shift was compared for Pm. No measured shift was compared for W.", "limits": "There is no silicon channel, gate metal or fixed charge, and the layer was put at the interface by hand. The potentials have no explicit long-range electrostatics. PET-MAD's energies favour large dipoles more than r²SCAN's do, so it probably exaggerates differences between layers. The slab's free faces can set its gap. The melt's height is fixed by an assumed volume for each oxide, which the added thickness mostly repeats.", "note": "This is one small glass. Its step scatters from glass to glass by 0.6 to 1.2 V, depending on the layer, so only the mean of many is a prediction. A state's shares are as our DFT code divides it among the atoms, and another division would give other shares.", "caution": "Some of these results are doubtful; see the notes after them.", "zero_of_the_shifts": "The blank only adds HfO₂ to HfO₂, which should shift nothing, yet its vacuum step lies 0.26 ± 0.05 V from that of the stack with no layer, for an unknown cause. So the zero of these shifts is unsure by about that much, and those from the blank were mostly more negative than the measured ones.", "threshold_shift_of_all_cells_V": {"mean": -0.418, "standard_error": 0.075, "cells": 128, "mean_from_the_stack_with_no_layer": -0.153}, "r2SCAN": {"vacuum_step_hafnia_less_silica_eV": -0.943, "slab_gap_eV": 3.855, "highest_filled_state_shares": {"O": 0.95, "Si": 0.0, "Hf": 0.03, "Pm": 0.02, "W": 0.0}, "lowest_empty_state_shares": {"O": 0.43, "Si": 0.0, "Hf": 0.07, "Pm": 0.02, "W": 0.48}, "threshold_shift_V": -0.396, "largest_force_left_eV_per_angstrom": 0.144, "dopants": {"Pm": {"effective_coordination_number": 6.25, "oxygen_bond_angstrom": 2.391, "share_of_its_oxygens_on_Si": 0.23, "share_of_its_oxygens_on_Hf": 0.74}, "W": {"effective_coordination_number": 4.48, "oxygen_bond_angstrom": 1.829, "share_of_its_oxygens_on_Si": 0.1, "share_of_its_oxygens_on_Hf": 0.6}}, "Si_O_Si_bridges": 45, "oxygens_on_one_Si": 6, "O_O_bonds": 0}, "structure_from_the_learned_potentials": {"cell_angstrom": [10.5, 10.5, 30.0], "elements": "O Si O O O O Si O O O Si O O O Si O O Si O Si O Si O O O Si O Si Si O Si Si O O O O Si O O O O O Si O O O O O Si Si Si Si O O O O O O O O Si O O Si Si Si O O Si O Si O Hf O O O Hf Hf Hf O O O Hf Hf O O O Hf Hf O O Hf O O O O Hf O O Hf Hf Hf O O O O O O Hf O Hf O O O O O Hf O Hf Hf O Hf O Hf O O O O O O Hf O Hf O O O O O Hf Hf O O O O O O O O O O Pm O O Pm O O O Pm O Pm O W O Pm O W Pm", "tags": "10101111011001011011101010001011110111000010000100101010010000010110110022222221112212211212111112211222112221112121212121212121221122121211121111111111111111111111111", "positions_angstrom": [[3.983, 7.342, 10.018], [9.276, 6.598, 8.915], [0.518, 9.871, 12.24], [2.996, 5.014, 5.198], [7.73, 2.639, 11.113], [9.154, 0.402, 10.234], [5.096, 3.197, 13.474], [8.917, 0.614, 12.701], [1.563, 6.036, 6.929], [8.762, 6.401, 10.446], [10.125, 0.526, 11.538], [9.256, 2.443, 7.483], [2.486, 1.594, 8.923], [4.468, 8.244, 14.496], [8.118, 1.306, 7.372], [6.755, 0.221, 11.221], [3.411, 5.369, 11.842], [5.619, 5.34, 8.469], [10.468, 7.288, 12.203], [3.387, 8.825, 10.322], [6.666, 3.295, 17.845], [3.418, 9.474, 7.452], [4.011, 9.35, 11.758], [8.483, 7.932, 8.397], [1.808, 8.552, 10.556], [4.455, 5.193, 5.901], [5.246, 6.572, 5.539], [1.819, 4.564, 6.266], [3.962, 8.252, 12.988], [4.248, 5.209, 7.559], [1.146, 8.404, 12.018], [1.43, 2.54, 9.797], [3.867, 2.814, 12.495], [1.844, 4.167, 13.572], [0.328, 7.123, 8.862], [5.039, 7.092, 12.34], [7.627, 10.083, 12.441], [2.078, 3.604, 10.806], [0.644, 3.569, 8.77], [4.739, 2.2, 7.615], [10.146, 8.079, 6.487], [4.772, 8.794, 6.876], [8.822, 7.194, 11.874], [6.522, 4.073, 7.95], [7.016, 1.912, 6.338], [3.622, 9.763, 9.055], [6.17, 6.789, 7.997], [8.224, 8.686, 11.862], [5.922, 2.996, 6.859], [5.887, 7.631, 6.624], [7.706, 1.192, 10.327], [8.675, 8.676, 6.971], [2.33, 7.929, 13.053], [8.685, 10.321, 7.02], [0.646, 1.636, 10.932], [0.257, 4.085, 6.162], [2.465, 3.141, 6.787], [6.314, 2.102, 13.39], [2.119, 8.528, 7.305], [7.323, 1.287, 8.786], [10.026, 3.853, 7.616], [3.101, 0.407, 6.719], [5.366, 3.873, 5.599], [4.512, 6.203, 11.037], [0.922, 7.451, 7.368], [7.4, 3.144, 12.649], [6.147, 4.323, 12.722], [9.201, 5.213, 8.016], [2.732, 3.948, 12.22], [5.457, 5.296, 10.085], [3.167, 1.871, 7.467], [7.318, 8.254, 6.133], [9.842, 2.358, 23.272], [8.487, 9.362, 24.733], [3.236, 5.858, 24.743], [8.486, 5.857, 24.734], [9.854, 5.857, 23.266], [7.185, 4.105, 24.372], [9.854, 9.359, 23.264], [6.998, 0.729, 18.777], [4.415, 9.39, 21.075], [8.246, 9.836, 16.607], [1.94, 7.607, 24.373], [7.191, 7.608, 24.364], [1.656, 0.532, 18.914], [8.428, 0.622, 22.782], [6.037, 2.36, 24.801], [0.617, 2.428, 19.494], [8.532, 4.07, 20.643], [3.178, 4.1, 22.791], [9.593, 5.711, 21.116], [1.932, 0.61, 24.38], [8.026, 5.706, 17.314], [1.987, 2.245, 20.911], [7.182, 2.427, 20.69], [10.058, 6.854, 15.994], [5.716, 9.469, 19.133], [0.784, 2.358, 24.802], [5.707, 4.105, 22.988], [2.333, 3.788, 15.661], [3.212, 4.06, 20.633], [4.602, 5.858, 23.27], [0.458, 4.105, 22.989], [6.046, 5.863, 24.792], [0.108, 0.843, 16.341], [9.737, 2.342, 21.142], [3.19, 7.61, 22.788], [5.706, 0.612, 22.988], [4.59, 2.359, 23.279], [4.487, 3.918, 14.777], [3.098, 0.571, 20.665], [3.895, 5.916, 21.1], [6.047, 9.356, 24.794], [4.565, 4.046, 19.104], [5.717, 7.61, 22.976], [9.688, 0.718, 19.075], [7.185, 0.611, 24.371], [7.005, 9.568, 20.692], [4.601, 9.36, 23.272], [0.446, 9.34, 19.477], [3.228, 2.361, 24.761], [3.132, 7.754, 20.578], [8.429, 4.099, 22.784], [5.665, 2.295, 19.366], [0.795, 5.861, 24.796], [4.305, 7.971, 18.962], [3.236, 9.361, 24.744], [4.456, 2.328, 21.12], [0.458, 0.612, 22.989], [3.177, 0.622, 22.793], [8.47, 7.63, 16.964], [5.268, 6.097, 16.637], [1.933, 4.105, 24.379], [8.478, 2.36, 24.752], [9.668, 8.002, 18.604], [0.469, 7.609, 22.979], [1.874, 9.432, 20.92], [8.442, 7.61, 22.779], [8.283, 0.633, 20.588], [6.245, 5.228, 18.131], [9.672, 9.454, 21.046], [0.794, 9.355, 24.795], [1.657, 7.574, 19.179], [1.511, 4.382, 19.677], [4.412, 0.681, 19.08], [2.698, 1.672, 15.511], [9.522, 3.613, 18.851], [2.439, 5.513, 16.615], [7.059, 5.306, 20.016], [6.69, 1.138, 15.766], [0.399, 5.604, 17.942], [1.804, 2.668, 17.651], [6.926, 7.94, 18.464], [8.105, 7.472, 20.473], [8.632, 3.608, 13.526], [5.376, 9.517, 16.851], [8.196, 6.364, 13.075], [3.503, 7.63, 16.783], [2.296, 9.675, 16.817], [8.45, 1.856, 17.151], [7.193, 7.932, 15.414], [6.685, 9.862, 15.666], [0.371, 4.009, 15.87], [10.117, 5.309, 14.167], [6.736, 9.854, 13.753], [1.773, 0.891, 16.849], [6.102, 6.174, 14.436]]}, "structure_after_r2SCAN": {"cell_angstrom": [10.5, 10.5, 30.0], "elements": "O Si O O O O Si O O O Si O O O Si O O Si O Si O Si O O O Si O Si Si O Si Si O O O O Si O O O O O Si O O O O O Si Si Si Si O O O O O O O O Si O O Si Si Si O O Si O Si O Hf O O O Hf Hf Hf O O O Hf Hf O O O Hf Hf O O Hf O O O O Hf O O Hf Hf Hf O O O O O O Hf O Hf O O O O O Hf O Hf Hf O Hf O Hf O O O O O O Hf O Hf O O O O O Hf Hf O O O O O O O O O O Pm O O Pm O O O Pm O Pm O W O Pm O W Pm", "tags": "10101111011001011011101010001011110111000010000100101010010000010110110022222221112212211212111112211222112221112121212121212121221122121211121111111111111111111111111", "positions_angstrom": [[4.35, 7.423, 9.914], [9.276, 6.598, 8.915], [0.742, 9.806, 12.064], [2.996, 5.014, 5.198], [8.006, 2.544, 11.079], [9.299, 0.307, 10.124], [5.433, 3.354, 13.274], [9.095, 0.452, 12.613], [1.563, 6.036, 6.929], [8.861, 6.338, 10.452], [10.275, 0.438, 11.439], [9.256, 2.443, 7.483], [2.486, 1.594, 8.923], [4.834, 8.076, 14.44], [8.118, 1.306, 7.372], [6.927, 0.11, 11.121], [3.344, 5.567, 11.59], [5.619, 5.34, 8.469], [10.719, 7.216, 12.157], [3.606, 8.799, 10.316], [7.742, 3.299, 17.483], [3.418, 9.474, 7.452], [4.246, 9.286, 11.757], [8.483, 7.932, 8.397], [2.084, 8.33, 10.563], [4.455, 5.193, 5.901], [5.246, 6.572, 5.539], [1.819, 4.564, 6.266], [4.197, 8.174, 12.987], [4.248, 5.209, 7.559], [1.392, 8.327, 12.009], [1.456, 2.554, 9.787], [4.221, 3.118, 12.234], [2.103, 4.202, 13.461], [0.328, 7.123, 8.862], [5.224, 6.972, 12.302], [7.792, 9.96, 12.322], [2.182, 3.593, 10.745], [0.644, 3.569, 8.77], [4.739, 2.2, 7.615], [10.146, 8.079, 6.487], [4.772, 8.794, 6.876], [9.089, 7.076, 11.887], [6.522, 4.073, 7.95], [7.016, 1.912, 6.338], [3.622, 9.763, 9.055], [6.17, 6.789, 7.997], [8.357, 8.515, 11.869], [5.922, 2.996, 6.859], [5.887, 7.631, 6.624], [7.863, 1.128, 10.276], [8.675, 8.676, 6.971], [2.556, 7.971, 13.106], [8.685, 10.321, 7.02], [0.686, 1.665, 10.926], [0.257, 4.085, 6.162], [2.465, 3.141, 6.787], [6.527, 2.145, 13.284], [2.119, 8.528, 7.305], [7.323, 1.287, 8.786], [10.026, 3.853, 7.616], [3.101, 0.407, 6.719], [5.366, 3.873, 5.599], [4.641, 6.236, 10.955], [0.922, 7.451, 7.368], [7.748, 3.087, 12.623], [6.62, 4.384, 12.645], [9.201, 5.213, 8.016], [2.919, 4.077, 12.064], [5.517, 5.213, 10.074], [3.167, 1.871, 7.467], [7.318, 8.254, 6.133], [10.906, 2.325, 22.821], [9.551, 9.329, 24.282], [4.3, 5.825, 24.291], [9.55, 5.824, 24.283], [10.918, 5.824, 22.814], [8.249, 4.072, 23.92], [10.918, 9.326, 22.813], [8.01, 0.687, 18.408], [5.434, 9.346, 20.649], [9.142, 9.776, 16.279], [3.004, 7.574, 23.921], [8.255, 7.575, 23.913], [2.655, 0.49, 18.465], [9.492, 0.589, 22.331], [7.101, 2.327, 24.349], [1.628, 2.424, 19.074], [9.529, 4.054, 20.216], [4.242, 4.067, 22.34], [10.643, 5.7, 20.638], [2.996, 0.577, 23.928], [8.638, 5.678, 16.336], [3.017, 2.217, 20.464], [8.209, 2.404, 20.281], [10.902, 6.845, 15.717], [6.697, 9.404, 18.779], [1.848, 2.325, 24.351], [6.771, 4.072, 22.536], [2.884, 3.803, 15.458], [4.244, 4.03, 20.181], [5.666, 5.825, 22.819], [1.522, 4.072, 22.538], [7.11, 5.83, 24.341], [0.978, 0.84, 15.919], [10.767, 2.311, 20.706], [4.255, 7.577, 22.337], [6.77, 0.579, 22.537], [5.654, 2.326, 22.828], [4.85, 4.12, 14.56], [4.106, 0.543, 20.223], [4.927, 5.884, 20.65], [7.112, 9.324, 24.343], [5.592, 4.022, 18.669], [6.781, 7.577, 22.525], [10.685, 0.694, 18.641], [8.249, 0.578, 23.92], [8.059, 9.481, 20.268], [5.666, 9.327, 22.821], [1.427, 9.297, 19.019], [4.292, 2.328, 24.309], [4.112, 7.713, 20.173], [9.493, 4.066, 22.332], [6.708, 2.272, 18.934], [1.859, 5.828, 24.345], [5.248, 7.959, 18.583], [4.3, 9.328, 24.293], [5.486, 2.312, 20.679], [1.522, 0.579, 22.538], [4.241, 0.589, 22.342], [9.303, 7.653, 16.52], [5.927, 6.099, 16.42], [2.997, 4.072, 23.927], [9.542, 2.327, 24.3], [10.576, 7.902, 18.232], [1.533, 7.576, 22.528], [2.873, 9.394, 20.451], [9.506, 7.577, 22.327], [9.295, 0.596, 20.159], [7.195, 5.257, 17.687], [10.699, 9.399, 20.594], [1.858, 9.322, 24.344], [2.63, 7.514, 18.723], [2.534, 4.348, 19.228], [5.439, 0.647, 18.697], [3.462, 1.657, 15.02], [10.513, 3.62, 18.469], [3.062, 5.506, 16.408], [8.153, 5.346, 19.522], [7.723, 1.188, 15.447], [1.208, 5.64, 17.741], [2.75, 2.592, 17.229], [7.847, 7.729, 18.095], [9.158, 7.448, 20.049], [9.033, 3.416, 13.475], [6.223, 9.604, 16.624], [8.603, 6.189, 13.102], [4.15, 7.513, 16.634], [3.085, 9.579, 16.35], [9.456, 1.81, 16.807], [7.94, 8.05, 15.029], [7.487, 9.922, 15.422], [0.91, 3.936, 15.864], [10.42, 5.122, 14.243], [6.874, 9.877, 13.631], [2.659, 0.815, 16.385], [6.588, 6.276, 14.278]]}, "notes_on_the_results": {"known_limit": "Where our DFT code holds a lanthanide's 4f shell in the core, it uses pslibrary's PAW files with an added f projector. That projector was set by agreement with VASP, so a repeat in VASP isn't wholly independent. "}, "run_times": ["melt and quench of 2 cells with the learned potential PET-MAD, 64 runs (167 atoms): 3,200 to 5,192 s each on 4 vCPUs (AMD EPYC, Intel Xeon).", "r²SCAN relaxation in our DFT code, 128 runs (167 atoms): 168 to 844 s each on 16 vCPUs (AMD EPYC, Intel Xeon).", "HSE06 single point in our DFT code, 4 runs (167 atoms): 476 to 1,114 s each on 16 vCPUs (AMD EPYC, Intel Xeon)."]}